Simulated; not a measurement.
{"step": "Ru(EtCp)(dmpd)* + H* → Ru(EtCp)* + Hdmpd*", "covered_by": "H*, 20 in the cell, or 11.8 a nm²", "abbreviations": {"dmpd": "2,4-dimethylpentadienyl, C7H11", "Hdmpd": "2,4-dimethyl-1,3-pentadiene, C7H12", "EtCp": "ethylcyclopentadienyl, C7H9"}, "face": "Ru(10-15)", "about": "Part of a network of reactions for the thermal atomic layer deposition of Ru on itself. The slab was cut from the crystal at rev-vdW-DF2's lattice (a = 2.711, c = 4.276 Å), and is 7.2 Å thick, with its lowest 50% of atoms held. It has narrow (0001) terraces, between steps of both close-packed sorts. In rev-vdW-DF2's tests of this slab with Cl, CO and an adatom, a finer k-mesh than the energies' moved an energy of adsorption by up to 0.01 eV (0.6%), a wider cell (where the site was the same) by 0.01 eV (0.6%), and more held layers by 0.13 eV (7.0%), where the percentages are of those energies' mean size.", "method": "Plane-wave PAW DFT in our DFT code. rev-vdW-DF2 made the structures and vibrations, from starts that learned potentials proposed, and r²SCAN+rVV10, optB88-vdW and RPBE are single points on those structures. optB88-vdW is close kin to rev-vdW-DF2, so their agreement shows little. RPBE has no dispersion, so it binds large fragments too weakly, to the slab and to each other. A star marks what is adsorbed. Energies are electronic, with no zero-point energy unless they say so. PET-MAD ran with D3 dispersion. The slab is Ru100, with its lowest 50 atoms held, in a cell of 1.69 nm² by 25 Å, with a dipole correction. Its k-mesh is 2×2 shifted for structures and 2×2 shifted for energies, which are extrapolated from a Gaussian smearing of 0.2 eV. Each energy had a search for lower electronic states. rev-vdW-DF2's also tested for a magnet, and the other methods have spin only where it found one. In a bond or a structure the slab's atoms are marked (s) and the layer's (l), and z is from the slab's highest atom under the layer alone. Atoms count as bonded within 1.22 times the sum of their covalent radii plus 0.1 Å, and hollows of different stacking aren't told apart. Wavenumbers are with the slab held still, so by the reduced mass the stretch of a bond to one of its atoms is too low, by up to about half where that atom is much the lighter. The layer is held still too, so the stretch of a heavy atom's bond to one of its light atoms can be several times too low. The layer's copies are spectators, and whatever the equation names is added to them. Every structure has that same count, which stay whole on the slab but are arranged anew, and its energy is taken against the layer alone, as its own search arranged it, which needn't be the lowest way. What is added can squeeze the spectators into the rest of a small cell, which can cost more than on a wide face at this coverage. Only a metal atom that is added, bare or in a complex, may bond to spectators, and not if one of its ligands is their like. Any other bond to one counts as another species, and so as another step. Whether such a layer would form, or last at a process's temperature, isn't tested here. Each reactant and product is at its lowest found, in a cell of its own with the whole layer. But Ru(EtCp)(dmpd)* was sought by landing the free molecule, so a lower form may lie behind a barrier. A path may pass through such a form, and the values still count from the given one.", "the_layer_alone_in_rev-vdW-DF2": {"copies_by_their_bonds": {"H to 3 Ru": 10, "H to 2 Ru": 10}}, "search": "The learned potential PET-MAD began 64 scans, tried tops in 96 further arrangements of the spectators, and refined the lowest. Another search began from a low pose of Ru(EtCp)(dmpd)* that DFT had relaxed. DFT tried only the lowest few paths, and a lower one may exist. Moves between sites, of the spectators too, are taken to be faster than the step.", "known_errors": ["Against 15 barriers of small molecules on Ru, Rh, Ir and NiAl, derived from measurements (three are those of functionals that match molecular beams, one of them RPBE), the mean absolute error was 0.41 eV (46% of the mean size) in rev-vdW-DF2, 0.50 (55%) in r²SCAN+rVV10, 0.35 (39%) in optB88-vdW and 0.16 (18%) in RPBE. On average rev-vdW-DF2 put the 7 from the gas 0.56 eV (77%) too low, the 5 splittings on the surface 0.29 eV (31%) too low and the 3 recombinations 0.28 eV (22%) too high. In rev-vdW-DF2, 29 differences between them of over 0.2 eV (0.87 on average) were 58% off, and 86% had the right sign. So rev-vdW-DF2 missed our pass mark (0.2 eV and 25%, with differences under 50% off and 85% right in sign). RPBE met it. Trends between faces are barely tested. No measured case had a halogen, a precursor or a large ligand, or was on Mo or a silicide.", "In all 26 whole reactions that were checked against tabulated enthalpies (of metal halides, carbonyls and RuO₄), all four methods put the way from the gaseous precursor to the film too far uphill, by a mean 1.6 to 1.9 eV a molecule (47% to 57% of the mean size). Their spread doesn't show this error, and how it's shared among the steps is unknown.", "That check is of clean faces. Among spectators only two values were checked, water's binding among O on Ru and CO's barrier to burning among O on Rh (with 0.44 of a layer, against the measured 0.5), and the mean absolute error was 0.18 eV (20% of the mean size) in rev-vdW-DF2, 0.33 (37%) in r²SCAN+rVV10, 0.18 (21%) in optB88-vdW and 0.27 (30%) in RPBE. These are too few for a pass.", "A lower arrangement may exist. A fragment that is no step's reactant has seldom had such a start.", "Of 161 random states and tops on covered faces, a search twice as long from another seed found one lower by over 0.1 eV for 29 (18%), by 1.12 eV at most, and only a higher one for 25. It found one for 1 of the 2 that had none.", "In 14 random cases with no spin in the narrower cells, VASP's r²SCAN+rVV10 gave the saddles' heights over their two ends within 0.008 eV of this program's on average (1.0% of their mean size), and 0.04 eV at worst."], "outcome": "On the lowest proposed path DFT couldn't converge this step's saddle, so the barrier is only an estimate, which may be too high or too low. The top is no stationary point: DFT relaxed it with its reacting coordinates held where PET-MAD's path was highest, and with springs on any other bond within the adsorbate that was about to part. ", "in_rev-vdW-DF2": {"apart": {"Ru(EtCp)(dmpd)*": "Ru to 3 Ru; C to 1 Ru (×3); C to 2 Ru; Ru to a spectator's H (×2)", "H*": "H to 2 Ru"}, "at_the_top": {"bonds_to_the_slab_Å": {"Ru1–Ru(s)": [2.53, 2.62, 2.79], "C2–Ru(s)": [2.19], "C5–Ru(s)": [2.17], "C10–Ru(s)": [2.49], "C12–Ru(s)": [2.21], "H36–Ru(s)": [1.74, 1.86, 1.99]}, "own_bonds_Å": {"C2–C5": 1.43, "C5–C6": 1.51, "C5–C10": 1.45, "C10–C12": 1.45, "Ru1–C13": 2.3, "C12–C13": 1.45, "C12–C16": 1.52, "C20–C24": 1.53, "Ru1–C27": 2.37, "C24–C27": 1.49, "Ru1–C28": 2.3, "C27–C28": 1.42, "Ru1–C30": 2.25, "C28–C30": 1.43, "Ru1–C32": 2.24, "C30–C32": 1.42, "Ru1–C34": 2.28, "C27–C34": 1.43, "C32–C34": 1.43}, "bader_charge_e": -0.21, "bader_charges_e": {"Ru1": 0.38, "C2": -0.13, "C5": -0.07, "C6": 0.03, "C10": -0.12, "C12": -0.08, "C13": -0.14, "C16": 0.02, "C20": 0.03, "C24": 0.06, "C27": -0.05, "C28": -0.09, "C30": -0.09, "C32": -0.09, "C34": -0.12}, "work_function_eV": {"the_layer_alone": 5.53, "with_it": 4.16}, "wavenumbers_cm-1": "38 51 64 66 73 86 92 104 122 132 155 179 187 194 203 212 218 239 269 287 303 308 330 339 374 390 413 419 474 515 538 540 584 595 623 669 758 759 780 799 807 823 840 843 880 897 901 915 945 961 968 971 991 997 1002 1020 1025 1032 1038 1053 1061 1114 1170 1194 1215 1229 1231 1283 1285 1320 1344 1348 1348 1353 1354 1368 1376 1390 1401 1416 1419 1423 1430 1437 1441 1441 1472 1474 2761 2902 2914 2934 2968 2974 2980 3005 3005 3007 3007 3012 3039 3044 3071 3097 3108 3110 3124 3145", "to_the_nearest_spectators_Å": ["H19–H(l) 1.99", "H35–H(l) 2.10", "H35–H(l) 2.11"]}}, "notes": ["Some of the clean face's values are from a cell of another width.", "The clean face's top is no saddle."], "notes_on_the_results": {"doubts": ["Another path has a saddle in rev-vdW-DF2, at +1.41 eV from this top."]}, "run_times": ["a search for a fragment's layers with the learned potential PET-MAD (140 atoms): 1,670 s on 16 vCPUs (AMD EPYC).", "anneals by molecular dynamics, and relaxations with a learned potential, and not DFT (120 atoms): 63 s on one shared H100.", "relaxations with a learned potential, and not DFT (120 atoms): 1 s on one shared H100.", "rev-vdW-DF2 relaxation of a slab in our DFT code, 4 runs (120 atoms): 158 to 213 s each on 16 vCPUs (AMD EPYC).", "rev-vdW-DF2 single point on a slab in our DFT code, with a search for lower electronic states, 4 runs (120 to 156 atoms): 68 to 885 s each on 16 vCPUs (AMD EPYC, Intel Xeon).", "a search for a fragment's poses with the learned potential PET-MAD (135 atoms): 2,777 s on 16 vCPUs (AMD EPYC).", "a search for a step's saddles with the learned potential PET-MAD, 3 runs (136 to 156 atoms): 7,105 to 9,597 s each on 16 vCPUs (AMD EPYC, Intel Xeon).", "a search for a fragment's poses among spectators with the learned potential PET-MAD (155 atoms): 1,692 s on 16 vCPUs (AMD EPYC).", "rev-vdW-DF2 search for a saddle and its ends in our DFT code, with the learned potential PET-MAD choosing the steps, 2 runs (156 atoms): 5,683 to 22,836 s each on 16 vCPUs (AMD EPYC, Intel Xeon).", "r²SCAN+rVV10 single point on a slab in our DFT code, with a search for lower electronic states, 2 runs (120 to 156 atoms): 395 to 490 s each on 16 vCPUs (AMD EPYC, Intel Xeon).", "optB88-vdW single point on a slab in our DFT code, with a search for lower electronic states, 2 runs (120 to 156 atoms): 85 to 277 s each on 16 vCPUs (AMD EPYC, Intel Xeon).", "RPBE single point on a slab in our DFT code, with a search for lower electronic states, 2 runs (120 to 156 atoms): 63 to 88 s each on 16 vCPUs (AMD EPYC, Intel Xeon).", "rev-vdW-DF2 force constants of an adsorbate by finite differences in our DFT code, 6 runs (156 atoms): 1,857 to 2,827 s each on 16 vCPUs (Intel Xeon)."]}